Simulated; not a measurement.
{"formula": "SrAl2C2", "space_group": "P-3m1", "property": "band gap under pressure", "method": {"name": "r²SCAN, from cells of slightly less and more volume with the shape and atoms relaxed, at 0 K", "program": "dft", "known_error": "In our tests of r²SCAN on nine mostly stiff crystals without moments, the gap's dE/d ln V was on average 1.0 eV from the measured one and its dE/dP 7 meV per GPa, though a soft crystal's error per GPa can be many times that."}, "caution": "Some of these results are doubtful; see the notes after them.", "values": {"gap_slope_with_pressure_meV_per_GPa": -0.2, "gap_slope_with_log_volume_eV": 0.02, "least_direct_gap_slope_with_log_volume_eV": 0.47, "hydrostatic_bulk_modulus_GPa": 122}, "structure": {"cell": {"a": 3.519, "c": 6.584}, "sites": [["Sr", "1a", 0, 0, 0], ["Al", "2d", "1/3", "2/3", 0.3732], ["C", "2d", "1/3", "2/3", 0.6987]], "relaxed_in": "r²SCAN", "starting_structure": "a guess, made by putting other elements into another crystal's structure, and relaxing or resizing it with learned potentials"}, "ground_state": {"method": "r²SCAN", "program": "dft", "energy_above_hull_meV_per_atom": 0, "band_gap_eV": 0.71, "magnetic_order": "none"}, "notes_on_the_results": {"notes": ["With 2% less and more volume (steps of 0.02 in ln V), and the shape and atoms relaxed, the pressure changes by +2.55 and −2.34 GPa, which is a bulk modulus of 122 GPa. Each 1% of volume changes a by 0.33% and c by 0.33%.", "The r²SCAN gap changes by −1 meV when squeezed and by 0 meV when stretched, so dE/d ln V is 0.02 eV and dE/dP is −0.2 meV per GPa.", "The least direct gap changes by −11 meV when squeezed and by +8 meV when stretched, so its dE/d ln V is 0.47 eV and its dE/dP is −3.9 meV per GPa.", "A slope of under 1 eV in the volume is within the method's error, so even its sign is unsure.", "The remaining notes are on the crystal's structure and ground state.", "At its size, the gap in r²SCAN is typically 20 to 40% too narrow, by our tests, and can be under half the real one."]}, "run_times": {"this_property": ["r²SCAN relaxation in a fixed cell, 5 runs (5 atoms, 648 k-points): from 8 s (1 step) to 12 s (4 steps) on 4 vCPUs (AMD EPYC), summing to 49 s.", "r²SCAN single point with band energies, 3 runs (5 atoms, 375 k-points): from 6 s (bands at 69 k-points) to 7 s (bands at 64 k-points) on 4 vCPUs (AMD EPYC), summing to 19 s.", "Together these used 4.5 vCPU-minutes."]}}